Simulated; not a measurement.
{"formula": "Ti6O", "space_group": "P-31c", "property": "optical response and colour of a metal", "method": {"name": "r²SCAN", "program": "dft", "known_error": "In our tests on 21 metals, its reflectance near 633 nm missed the measured one by 4 percentage points in the median, but by 19 to 28 in copper, TiN and AuAl₂, and in an earlier test by 38 in VN."}, "notes": ["The spectrum is that of independent particles, without local fields or spin–orbit coupling. The free electrons' damping isn't calculated, but taken as 0.1 eV. The transitions between bands are smeared by 0.1 eV, and their lifetimes, which would smooth peaks and dips, are left out.", "A reflectance is a flat surface's at normal incidence, and the colour is that of its mirror reflection in daylight. They and ε are means over polarisations. The film is free-standing and has that mean ε, and the sunlight is AM1.5G. The sphere is far smaller than the wavelength, and a value for a range is a mean over photon energy.", "The lowest plasmon is taken as the first energy at which ε₁ rises through zero with an ε₂ under 2, or under 5 if that zero is sharp. The strongest peak of energy loss can lie far higher. Over 8 eV ε₁ often grazes zero, so the plasmon can be many eV wide, and another zero could have counted. Its energy hasn't been tested against measurement."], "values": {"unscreened_plasma_energy_of_free_electrons_eV": 2.18, "polarisation_of_plasmon_and_onset": "none, as they are those of the mean ε", "lowest_plasmon_eV": 9.59, "interband_onset_eV": null, "reflectance_percent": {"450 nm": 56, "550 nm": 57, "633 nm": 56, "650 nm": 56}, "permittivity_at_633_nm": {"ε1": 3.9, "ε2": 26}, "interband_ε2": {"0.5 eV": 54, "0.75 eV": 38, "1 eV": 40, "1.25 eV": 36, "1.5 eV": 30, "2 eV": 26, "3 eV": 17, "5 eV": 6.3}, "colour_CIELAB": {"L*": 80, "a*": -1, "b*": 1, "C*": 1}, "sunlight_absorbed_by_an_opaque_piece_percent": 42, "daylight_through_a_10_nm_film_percent": 17, "width_of_hyperbolic_range_eV": 0.0, "absorption_of_a_small_sphere_in_water_um2_per_um3": {"400 to 700 nm": 12, "700 to 1350 nm": 4.0}, "mean_interband_ε2_from_800_to_2500_nm": 39}, "structure": {"cell": {"a": 5.103, "c": 9.444}, "sites": [["Ti", "12i", -0.005, 0.3317, 0.619], ["O", "2c", "1/3", "2/3", 0.25]], "relaxed_in": "r²SCAN", "starting_structure": "a measured one from the Crystallography Open Database"}, "ground_state": {"method": "r²SCAN", "program": "dft", "energy_above_hull_meV_per_atom": 0, "magnetic_order": "none"}, "notes_on_the_results": {"notes": ["The free electrons' plasma energy is 2.18 eV (2.1 across c and 2.3 along c). The mean ε₁ first rises through zero at 0.28 eV, but with an ε₂ of 65 that is too damped to count as a plasmon. The lowest zero that is sharp, or has little loss, is the plasmon at 9.59 eV.", "The mean ε₂ of the transitions between bands is already over 1 at 0.3 eV, the lowest energy that is looked at, so no onset is given. A clear window, in which it stays under 1 just above the plasmon, is looked for only where the plasmon lies under 5 eV.", "The absorption of a small sphere of it in water has no strong, clear peak between 0.5 and 5 eV, but rises to 77 μm² per μm³ by 5 eV. The sphere's plasmon needs ε₁ near −3.5 and a small ε₂.", "From 0.89 eV to 1.65 eV, ε₁ is negative for one polarisation and positive for another, and that is the widest of several such stretches. But to count as hyperbolic it has to be larger in size than ε₂ in both, and no such range is 0.05 eV wide. Within that stretch it comes nearest at 1.48 eV, where ε is 10 + 32i across c and −4.7 + 27i along c."]}, "run_times": {"this_property": ["r²SCAN single point with independent-particle optics (14 atoms, 405 k-points, 125 empty bands): 62 min on 4 vCPUs (Intel Xeon)."]}}